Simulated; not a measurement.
{"formula": "Mg2ZnWO6", "space_group": "R3", "property": "orbital make-up of the electronic states", "method": {"name": "r²SCAN, with Löwdin's projections of the states", "program": "our DFT code", "known_error": "In our tests on 61 crystals, our DFT code and VASP agreed within 0.05 eV on a centre and 1 point on a share nine times in ten, but another choice of orbitals often changes a share by 10 to 60% of itself, and typically moves a centre by 0.1 eV, or by 0.3 for an early metal's d and 0.7 for a metal's p."}, "notes": ["Our DFT code projects the states on free atoms' orbitals, made orthogonal by Löwdin's method, and our own script averages over energy, so counts and shares are approximate.", "A shell's centre is the mean energy of the middle 80% of its filled states, over all its element's atoms, and its marks are the means around their 10% and 90% points. Its count includes its share of the bonds, so a formally empty shell has one too.", "What a shell has below the lowest energy that is counted, as in the 2s bands of N, O and F, is left out, so its count can be short.", "In our tests against measurement (in arXiv:1505.05245 and arXiv:2007.11150), r²SCAN put the d states of Zn and Cd 1.6 to 3.2 eV too high.", "Energies are from the valence-band top, and states are counted down to −12 eV, or −17 for Zn 3d. A shell may have gaps between its marks, so its centre is a mean and needn't be a level. Weight in a distant band can pull a mark far out, and the centre too.", "The shares of the highest filled and the lowest empty state are means over any states that are degenerate with them. Those within 0.3 eV can differ, since a flatter band nearby can outweigh that state.", "The rest of the states lies in shells that aren't named, such as most elements' outer s, or in no orbital, as between the atoms. Most metals' empty p shells aren't projected on, so their neighbours' counts and shares take in part of that weight.", "These states are calculated without spin–orbit coupling, which would split W 5d.", "The remaining notes are on the crystal's structure and ground state.", "In a wide-gap oxide of Ti, V, Nb, Ta, Mo or W, the gap in r²SCAN is typically 0 to 15% below the measured edge of absorption, by our tests."], "values": {"filled_shells": {"Zn 3d": {"electrons_per_atom": 9.9, "centre_eV": -4.44, "lower_mark_eV": -5.4, "upper_mark_eV": -2.2}, "W 5d": {"electrons_per_atom": 3.0, "centre_eV": -4.68, "lower_mark_eV": -5.7, "upper_mark_eV": -2.6}, "O 2p": {"electrons_per_atom": 5.1, "centre_eV": -2.61, "lower_mark_eV": -5.3, "upper_mark_eV": -0.7}}, "shares_within_0.3_eV_of_the_valence_band_top_percent": {"O 2p": 87, "Zn 3d": 10, "W 5d": 1, "the rest": 2}, "shares_within_0.3_eV_of_the_conduction_band_bottom_percent": {"W 5d": 62, "O 2p": 25, "the rest": 12}, "shares_of_the_highest_filled_state_percent": {"O 2p": 88, "Zn 3d": 10, "the rest": 1}, "shares_of_the_lowest_empty_state_percent": {"W 5d": 63, "O 2p": 23, "the rest": 13}}, "structure": {"cell": {"a": 5.162, "c": 13.83}, "sites": [["Mg", "3a", 0, 0, 0], ["Mg", "3a", 0, 0, 0.2954], ["Zn", "3a", 0, 0, 0.5401], ["W", "3a", 0, 0, 0.7924], ["O", "9b", 0.0162, 0.2977, 0.8912], ["O", "9b", 0.0361, 0.6914, 0.393]], "relaxed_in": "r²SCAN", "starting_structure": "a calculated one, made by putting other elements into a structure from the Materials Project or the Crystallography Open Database and relaxing it with the learned potential PET-OMat"}, "ground_state": {"method": "r²SCAN", "program": "our DFT code", "energy_above_hull_meV_per_atom": 36, "magnetic_order": "none"}, "run_times": {"this_property": ["Our DFT code, r²SCAN single point with density of states (10 atoms, 6×6×6 k-mesh, 13×13×13 k-mesh for the density of states): 19 s on 16 vCPUs (AMD EPYC)."]}}